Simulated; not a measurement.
{"formula": "H2S", "space_group": "Pbcm", "property": "band gap under pressure", "method": {"name": "r²SCAN+rVV10, from cells of slightly less and more volume with the shape and atoms relaxed, at 0 K", "program": "dft", "known_error": "In our tests of r²SCAN on nine mostly stiff crystals without moments, the gap's dE/d ln V was on average 1.0 eV from the measured one and its dE/dP 7 meV per GPa, though a soft crystal's error per GPa can be many times that."}, "notes": ["Its molecules, chains or layers are only weakly bound to one another, so the modulus, and any slope per GPa, is rough.", "The remaining notes are on the crystal's structure and ground state.", "In a crystal of molecules, the gap in r²SCAN+rVV10 was typically 35 to 45% narrower than by G₀W₀ in our tests."], "structure": {"cell": {"a": 4.008, "b": 12.934, "c": 6.495}, "sites": [["H", "4d", 0.1852, 0.2209, 0.25], ["H", "4d", 0.2025, 0.0677, 0.25], ["H", "8e", 0.3177, 0.6237, 0.598], ["S", "4d", 0.0363, 0.6416, 0.25], ["S", "4d", 0.4591, 0.3953, 0.25]], "relaxed_in": "r²SCAN+rVV10", "starting_structure": "a calculated one from the Materials Project"}, "values": {"gap_slope_with_pressure_meV_per_GPa": -312, "gap_slope_with_log_volume_eV": 2.6, "least_direct_gap_slope_with_log_volume_eV": 2.98, "hydrostatic_bulk_modulus_GPa": 8.3}, "ground_state": {"method": "r²SCAN+rVV10", "program": "dft", "energy_above_hull_meV_per_atom": 0, "band_gap_eV": 4.79, "magnetic_order": "none"}, "notes_on_the_results": {"notes": ["With 2% less and more volume (steps of 0.02 in ln V), and the shape and atoms relaxed, the pressure changes by +0.18 and −0.15 GPa, which is a bulk modulus of 8.3 GPa. Each 1% of volume changes a by 0.29%, b by 0.34% and c by 0.37%.", "The r²SCAN+rVV10 gap changes by −53 meV when squeezed and by +51 meV when stretched, so dE/d ln V is 2.60 eV and dE/dP is −311.7 meV per GPa.", "The least direct gap changes by −61 meV when squeezed and by +58 meV when stretched, so its dE/d ln V is 2.98 eV and its dE/dP is −356.9 meV per GPa."]}, "run_times": {"this_property": ["r²SCAN+rVV10 relaxation in a fixed cell, 8 runs (24 atoms, 112 k-points): from 3 s to 15 s (both of those: 1 step) on 16 vCPUs, summing to 92 s.", "r²SCAN+rVV10 single point with band energies, 3 runs (24 atoms): from 5 s (24 k-points, bands at 42 k-points) to 9 s (30 k-points, bands at 25 k-points) on 16 vCPUs (Intel Xeon), summing to 20 s.", "Together these used 30 vCPU-minutes."]}}